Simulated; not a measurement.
{"formula": "RbNa3Ca4Cl12", "space_group": "Im-3", "property": "refractive index and optical absorption", "method": {"name": "r²SCAN+rVV10 by independent particles, moved to HSE06's gap, without excitons, local fields, phonons or spin–orbit coupling", "program": "dft", "known_error": "In our tests on 54 crystals with direct gaps over 1.2 eV, it missed the refractive index measured below the gap by 3% on average, while Abbe numbers were about a quarter too high, and absorption near the edge was often only half the measured."}, "notes": ["The onsets rest on HSE06's gap, which is too narrow in such halides, and leave out excitons, which lower a real edge and so take back part of that error. In our tests on five, that gap lay from 1.5 eV under the measured edge of absorption to 0.3 above it.", "The remaining notes are on the crystal's structure and ground state.", "The gap of a halide in r²SCAN+rVV10 is typically 25 to 35% too narrow, by our tests."], "structure": {"cell": {"a": 10.226}, "sites": [["Rb", "2a", 0, 0, 0], ["Na", "6b", 0, 0.5, 0.5], ["Ca", "8c", 0.25, 0.25, 0.25], ["Cl", "24g", 0, 0.1818, 0.3045]], "relaxed_in": "r²SCAN+rVV10", "starting_structure": "a calculated one from the Alexandria database"}, "values": {"refractive_index_at_long_wavelengths": 1.64, "electronic_permittivity": 2.68, "refractive_index_at_589_nm": 1.66, "abbe_number": 46, "onset_of_direct_absorption_at_1_per_μm_eV": 6.81, "onset_above_band_gap_eV": 0.03, "onset_of_direct_absorption_at_10_per_μm_eV": 7.43, "direct_absorption_at_589_nm_per_μm": 0, "efficiency_of_an_ideal_solar_cell_0.5_μm_thick_by_direct_absorption_percent": 0.0}, "ground_state": {"method": "r²SCAN+rVV10", "program": "dft", "energy_above_hull_meV_per_atom": 24, "magnetic_order": "none"}, "notes_on_the_results": {"notes": ["Every transition is moved up by 0.73 eV, which makes the least direct gap 6.80 eV, as in HSE06. The band gap in HSE06 is 6.78 eV, and without phonons nothing is absorbed between the two.", "The transition across r²SCAN+rVV10's least direct gap, at Γ, is allowed: its Kane energy 2|p|²/m is 7.51 eV, as a mean over polarisations. That is summed over the 3 transitions within about 0.03 eV of the lowest.", "Up to 14 eV, the mean ε₂, smoothed by 0.1 eV, has peaks of 4.3 at 8.1 eV, 3.8 at 9.3 eV, 4.1 at 10.7 eV and 2.8 at 12.6 eV."]}, "run_times": {"this_property": ["HSE06 single point with band energies (20 atoms, 3×3×3 k-mesh, bands at 3 k-points): 14 s on 16 vCPUs (Intel Xeon).", "r²SCAN+rVV10 single point with independent-particle optics (20 atoms, 32 k-points, 204 bands, k·p interpolation between the k-points): 56 s on 4 vCPUs (Intel Xeon).", "r²SCAN+rVV10 single point with independent-particle optics (20 atoms, 32 k-points, 1 k-point for the optics, 80 empty bands): 36 s on 4 vCPUs (Intel Xeon).", "Together these used 9.9 vCPU-minutes."]}}